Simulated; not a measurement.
{"formula": "C20H14O2", "space_group": "P-1", "property": "point defect", "of": {"defect": "C vacancy", "site": ["C", "2i", 0.2454, 0.2656, 0.4713]}, "method": {"name": "r²SCAN+rVV10 supercell at one k-point, searched from several starting structures in PBEsol, corrected for its size, and set against HSE06's band edges", "program": "VASP 6.6.1, with our DFT code for the band edges and the permittivity, and pydefect 0.10.1 for the correction"}, "notes": ["Charges from +2 to −2 were calculated, in a supercell of 108 atoms whose images lie 9.9 Å apart. There, at one mean-value k-point, away from Γ, VASP relaxed 15 defect structures with PBEsol, and then, with r²SCAN+rVV10, the best at each charge that the defect held. A relaxation stops, often at its first step in the second functional, once it is predicted to gain under 4 meV more in the first or 8 meV in the second, and that gain is counted. One that runs out of steps may have up to 50 meV left. The size correction (after Kumagai and Oba) uses a static permittivity of 2.8 to 4.4 by axis. Of three sites it is on the one that is lowest at a charge of 0, by 0.61 and 0.75 eV in PBEsol. Its other charges were started only there, and on another site its levels may differ. Of the ten sites that C has, only three were calculated.", "The remaining notes are on the crystal's structure and ground state.", "In a crystal of molecules, the gap in r²SCAN+rVV10 was typically 35 to 45% narrower than by G₀W₀ in our tests."], "caution": "Some of these results are doubtful; see the notes after them.", "structure": {"cell": {"a": 6.359, "b": 7.184, "c": 8.686, "alpha": 68.93, "beta": 82.37, "gamma": 63.92}, "sites": [["C", "2i", 0.0099, 0.1834, 0.1372], ["C", "2i", 0.0321, 0.2068, 0.2852], ["C", "2i", 0.1636, 0.213, 0.0104], ["C", "2i", 0.2087, 0.262, 0.3074], ["C", "2i", 0.2454, 0.2656, 0.4713], ["C", "2i", 0.3407, 0.2658, 0.0328], ["C", "2i", 0.3538, 0.589, 0.3617], ["C", "2i", 0.363, 0.2909, 0.1799], ["C", "2i", 0.3753, 0.3898, 0.4825], ["C", "2i", 0.4787, 0.6972, 0.3788], ["H", "2i", 0.0836, 0.8211, 0.6144], ["H", "2i", 0.1258, 0.862, 0.878], ["H", "2i", 0.1479, 0.1945, 0.8943], ["H", "2i", 0.2342, 0.6616, 0.2568], ["H", "2i", 0.4621, 0.2867, 0.9354], ["H", "2i", 0.463, 0.8519, 0.2863], ["H", "2i", 0.5051, 0.326, 0.1981], ["O", "2i", 0.1784, 0.1618, 0.5972]], "relaxed_in": "r²SCAN+rVV10", "starting_structure": "a measured one from the Crystallography Open Database"}, "values": {"host_band_gap_eV": 3.58, "stable_charges": [1, 0], "transition_levels": [{"charges": "+1/0", "above_valence_band_eV": 0.26, "below_conduction_band_eV": 3.32}], "formation_energy_with_fermi_level_at_valence_band_top_eV": {"+1": -0.22, "0": 0.04}, "formation_energy_with_fermi_level_in_mid_gap_eV": 0.04, "growth_for_these_energies": {"chemical_potentials_from_elements_at_0_K_eV": {"C": 0.0}, "in_equilibrium_with": ["the phases into which the crystal would decompose, in its place", "elemental C", "solid CH₄ from the Materials Project"]}, "unpaired_electrons": {"+1": 1, "0": 0}, "capture_of_a_carrier": {"charge_before": 1, "captures": "electron", "zero_phonon_line_eV": 3.32, "relaxation_energy_eV": 0.15, "mean_phonon_energy_meV": 111, "huang_rhys_factor": 1.4, "classical_barrier_to_nonradiative_capture_eV": 16.68, "emission_peak_if_radiative_eV": 3.17, "emission_width_at_300_K_eV": 0.31}}, "ground_state": {"method": "r²SCAN+rVV10", "program": "our DFT code", "energy_above_hull_meV_per_atom": 198, "magnetic_order": "none"}, "notes_on_the_results": {"notes": ["Aligned by the mean electrostatic potential, HSE06's valence-band top lies 0.50 eV below r²SCAN+rVV10's, and its conduction-band bottom 0.40 eV above r²SCAN+rVV10's, whose gap is 2.68 eV with the supercell's settings. Unless it is said below, a deep level stays put while those edges move, so its depth changes by that edge's shift.", "At a charge of 0, one O atom nearby moves 1.3 Å, into the empty site, and then has 2 C at 1.38 Å. At a charge of +1, with one unpaired electron and 48% of the atoms' spin on two O and two C, one O atom nearby moves 1.3 Å, into the empty site, and then has 2 C at 1.37 Å.", "By these energies the crystal can't form from H₂ and O₂ at 1000 K and 1 bar (−0.71 eV for H and −1.10 eV for O), so, of the growths that its competing phases allow, the one that needs the least of those gases is taken, whether or not it is the best. These energies put the crystal 198 meV per atom above its competing phases of other formulas, so it is taken as level with them, which narrows the chemical potentials' range or fixes them.", "At a charge of +1 the defect can capture an electron from the conduction-band bottom, which frees 3.32 eV. The atoms then move, by 0.9 amu^½ Å in mass-weighted distance, and give 0.15 eV to phonons, so the emission peaks at 3.17 eV. Of that relaxation, 0.06 eV is the correction for the cell's size, mostly for the ions' polarisation beyond it. The motion and its forces are only those within the cell. By the forces that set off that motion, the phonons' mean energy is 111 meV, and so the Huang–Rhys factor is 1.4. That makes the band 0.30 eV wide at half its height in the cold, and 0.31 eV at 300 K. The two states' parabolas cross 16.7 eV up, which is the classical barrier to capture without light. Any error in HSE06's gap passes into these energies. Stiff modes rule the phonons' mean energy, so the Huang–Rhys factor is a lower bound. In our tests in GaN, this method's emission peaks were 0.15 to 0.9 eV too low.", "With the Fermi level at the valence-band top, the formation energy is 1.59 eV at a charge of +2. By these runs that charge is never stable, and in a larger cell the defect may not keep it.", "With the Fermi level less than 0.22 eV above the valence-band top its energy is below zero, so it would form until it had pushed the Fermi level back. No growth is in equilibrium with so unstable a crystal. Its own atoms' chemical potentials are on average 0.20 eV higher than those that are used, and one element's may be many times that, which would shift the formation energies, but not the levels.", "The level (+1/0) lies inside r²SCAN's own valence band, and would leave the gap if it moved with that edge to HSE06's. Only the nearest neighbours are listed, so longer bonds may be left out. HSE06 often makes so wide a gap too narrow, by a few tenths of an eV or, in the widest, by over 2 eV, so levels may lie further from one edge or both than is given, and one just inside the true gap may be missed. The edges' error also passes into the formation energies of charged states, and of those with a shallow or localised carrier.", "The remaining notes are on the crystal's structure and ground state.", "Its volume ends 9% smaller than in the measured structure from which it began. The calculation leaves out thermal and zero-point expansion."], "on_the_method": {"known_error": "This sort of defect wasn't checked systematically, but donors' levels deeper than 0.1 eV were 0.4 eV from measured ones on average, and anion vacancies' 0.6 eV; formation energies were 0.5 eV off for Schottky and Frenkel pairs, nearly all in halides, and a like calculation of neutral oxygen vacancies was 0.8 eV off."}}, "run_times": {"this_property": ["Our DFT code, r²SCAN single point, 2 runs (36 atoms): 6 s (32 k-points) and 9 s (120 k-points) on 16 vCPUs (AMD EPYC).", "Our DFT code, r²SCAN single point with band energies, 4 runs (36 atoms): from 8 s (32 k-points, bands at 38 k-points) to 12 s (32 k-points, bands at 118 k-points) on 16 vCPUs (AMD EPYC), summing to 37 s.", "Our DFT code, HSE06 single point with band energies (36 atoms, 32 k-points, bands at 1 k-point): 3.3 min on 16 vCPUs (AMD EPYC).", "Our DFT code, r²SCAN DFPT Γ-point phonons, permittivity and Born charges with their ground state (36 atoms, 60 k-points, further k-points of its own for the field's response): 89 s on 16 vCPUs (AMD EPYC).", "pydefect, finite-size charge corrections, 13 runs: 2 to 3 s each on 4 vCPUs, summing to 29 s.", "Its runs, timed or not, include those on the perfect crystal, and any on an element, but not those behind its hull of competing phases."]}}